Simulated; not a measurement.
{"formula": "Sr2CuO2Cl2", "space_group": "I4/mmm", "property": "Bader charges", "method": {"name": "r²SCAN+U (U = 3 eV on Cu), with Bader's analysis of the density", "program": "our DFT code", "known_error": "In our tests on over 100 crystals, our DFT code's and VASP's mean charges of an element differed by 0.01 e in the median, and by about 0.3 e at most, in perchlorates, where our DFT code's match a calculation with all the electrons."}, "notes": ["A Bader charge is not an oxidation state: in a salt it's usually smaller, and in an alloy it also counts how the atoms share the space.", "Our own script averages the atoms' charges, and gives any maximum of the density on a bond between two like atoms of a non-metal or metalloid to those atoms.", "The remaining notes are on the crystal's structure and ground state.", "In our tests on ten oxides and oxychlorides of divalent Cu, the gap in r²SCAN with a U missed measured ones by 0.4 eV on average, and was from 1.0 too narrow to 0.4 too wide.", "r²SCAN+U can choose the wrong magnetic order, or give one to a crystal that really has none."], "values": {"mean_charges_e": {"Sr": 1.6, "Cu": 1.08, "O": -1.33, "Cl": -0.82}, "mean_basin_volumes_Å3": {"Sr": 16.6, "Cu": 9.8, "O": 12.6, "Cl": 27.8}}, "structure": {"cell": {"a": 3.97, "c": 15.723}, "sites": [["Sr", "4e", 0, 0, 0.3933], ["Cu", "2a", 0, 0, 0], ["O", "4c", 0, 0.5, 0], ["Cl", "4e", 0, 0, 0.1821]], "relaxed_in": "r²SCAN+U (U = 3 eV on Cu)", "starting_structure": "a measured one from the Crystallography Open Database"}, "ground_state": {"method": "r²SCAN+U", "program": "our DFT code", "energy_above_hull_meV_per_atom": 0, "magnetic_order": "antiferromagnetic"}, "run_times": {"this_property": ["Our DFT code, r²SCAN+U single point with Bader charges (14 atoms, 160 k-points, spin-polarised): 40 s on 16 vCPUs (Intel Xeon)."]}}